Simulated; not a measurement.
{"material": "amorphous Hf₀.₇Sn₀.₃O₂ on Si", "family": "amorphous insulators on silicon, germanium and other cubic channels", "design": {"channel": "Si", "host": "Hf", "guest": "Sn", "share": 0.3, "nitrogen": 0}, "what": "one periodic stack of amorphous Hf₀.₇Sn₀.₃O₂ and Si(001), with two interfaces", "formula": "Hf26Sn11O90Si88", "method": "A stack is periodic, with two abrupt interfaces on Si(001), and has no native oxide, interlayer, hydrogen or fixed charge. The insulator has just enough extra anions to take the electrons of the faces' cut bonds. The insulator was melted and quenched between the faces by the learned potential PET-MAD, with every mass set to 25 u, under restraints that keep the channel whole, its back bonds free of anions, the anions apart and the film unpolarised. Then r²SCAN relaxed it for up to about eight steps at one k-point, with the channel's inner planes held, and lined up the two sides by the potentials at their atoms. The insulator's edges are medians over 6 cells of the glass alone, which PET-MAD quenched and r²SCAN relaxed. They are from PBE0 with 1/ε∞ of exact exchange, in one snapshot of PET-MAD's zero-point and 300 K vibrations. The channel's edges are HSE06's at r²SCAN's lattice, with the valence edge raised as spin–orbit coupling raises r²SCAN's. The code is our DFT code, but for the channel's lattice and spin–orbit shift and the glass's ε∞, which are VASP's.", "check_against_measurements": {"summary": "This method failed its check, against internal photoemission from one group on 12 channels and photoemission from seven groups on silicon. Between channels, a change in the insulator's conduction edge over the channel's valence edge was 0.68 eV off (root mean square), where 0.5 was allowed and predicting no change gives 0.70. A change of insulator was 0.69 eV off for electrons, against 0.64, and 0.87 for holes, against 0.92. Without silica, both were about twice as far off as predicting no change. Against internal photoemission, the conduction edges of insulators other than silica lay 0.5 eV too low on silicon, on average, and 0.5 eV too high on germanium. Barriers for holes were 0.7 eV too high on average, and Al₂O₃'s and HfO₂'s on silicon 0.9 to 2.3 eV too high. Nine of the alloy channels weren't compared, SiGe among them. The channel's gap, which the barrier for electrons subtracts, is unchecked, as are the density, the permittivity and the bonds.", "properties": {}}, "caveats": ["The potential feels no long-range field, and it sets where the ions near the interface end up, and so the interface's dipole. Melting eight pairs again in r²SCAN moved their mean barriers by up to 0.7 eV, and the standard errors leave that out.", "A stack has a gap if r²SCAN gives it over 0.3 eV at its one k-point. The others are averaged in, and the mean is unsound if they are the majority.", "By our own rule, a cell is partly crystallised if its cations' strongest Bragg peak is over half a perfect crystal's. Glassy ones have 0.15 to 0.4 of it, and some lie between.", "The hybrid's gaps of these glasses can miss those of real films by about 2 eV either way. Silica's is 9.9 eV against a measured 8.9 (Afanas'ev and Stesmans, 2000)."], "against_photoemission": "This very pair wasn't compared. In the check's HfO₂ on Si, the insulator's conduction edge over the channel's valence edge is 0.65 eV below the median of 3 series of measurements (whose values span 0.1 eV), and the barrier for holes is 1.12 eV above the median of 6 series of measurements (whose values span 0.6 eV). In the check's Hf₀.₇Si₀.₃O₂ on Si, the insulator's conduction edge over the channel's valence edge is 0.37 eV below the median of 2 series of measurements (whose values span 0.5 eV), and the barrier for holes is 1.20 eV above the median of 2 series of measurements (whose values span 0.6 eV). In the check's Hf₀.₉Si₀.₁O₂ on Si, the insulator's conduction edge over the channel's valence edge is 0.25 eV below one group's measured value, and the barrier for holes is 0.63 eV above one group's measured value. This design may miss by another amount.", "this_stack": {"electron_barrier_ev": -0.242, "hole_barrier_ev": 4.095, "r2scan_gap_at_one_k_point_ev": 0.453}, "mean_of_all_stacks": {"electron_barrier_ev": 1.058, "hole_barrier_ev": 2.794, "percent_with_a_gap": 60.0}, "partly_crystallised": false, "strongest_bragg_peak_of_the_cations": 0.332, "mean_atom_of_the_channel_faces": {"bonds_to_insulator_anions": 2.312, "bonds_to_insulator_cations": 0.0, "bonds_along_the_face": 0.0, "share_with_under_four_bonds": 0.0}, "largest_force_left_ev_angstrom": 0.029, "quench_ps": 14.1, "structure_from_learned_potential": {"lattice_angstrom": [[10.88, 0.0, 0.0], [0.0, 10.88, 0.0], [0.0, 0.0, 30.23]], "sites_fractional": [["Si", 0.0201, 0.0321, 0.4469], ["Si", 0.2234, 0.2358, 0.4485], ["Si", 0.9937, 0.5174, 0.4675], ["Si", 0.2289, 0.6945, 0.4586], ["Si", 0.519, 0.0337, 0.4546], ["Si", 0.7844, 0.2971, 0.4597], ["Si", 0.5224, 0.5196, 0.4454], ["Si", 0.7261, 0.7295, 0.4472], ["Si", 0.1153, 0.3868, 0.4059], ["Si", 0.374, 0.1297, 0.4058], ["Si", 0.1348, 0.8938, 0.4045], ["Si", 0.3663, 0.6171, 0.4033], ["Si", 0.6393, 0.3774, 0.406], ["Si", 0.8682, 0.1405, 0.4089], ["Si", 0.6159, 0.8795, 0.407], ["Si", 0.881, 0.6213, 0.4056], ["Si", 0.999, 0.2537, 0.3611], ["Si", 0.259, 0.0074, 0.3579], ["Si", 0.0047, 0.7533, 0.3622], ["Si", 0.2461, 0.4933, 0.3584], ["Si", 0.5045, 0.254, 0.362], ["Si", 0.7493, 0.0034, 0.363], ["Si", 0.4943, 0.7517, 0.3611], ["Si", 0.7554, 0.5029, 0.3594], ["Si", 0.125, 0.125, 0.3149], ["Si", 0.375, 0.375, 0.3149], ["Si", 0.125, 0.625, 0.3149], ["Si", 0.375, 0.875, 0.3149], ["Si", 0.625, 0.125, 0.3149], ["Si", 0.875, 0.375, 0.3149], ["Si", 0.625, 0.625, 0.3149], ["Si", 0.875, 0.875, 0.3149], ["Si", 0.0, 0.0, 0.2699], ["Si", 0.25, 0.25, 0.2699], ["Si", 0.0, 0.5, 0.2699], ["Si", 0.25, 0.75, 0.2699], ["Si", 0.5, 0.0, 0.2699], ["Si", 0.75, 0.25, 0.2699], ["Si", 0.5, 0.5, 0.2699], ["Si", 0.75, 0.75, 0.2699], ["Si", 0.125, 0.375, 0.2249], ["Si", 0.375, 0.125, 0.2249], ["Si", 0.125, 0.875, 0.2249], ["Si", 0.375, 0.625, 0.2249], ["Si", 0.625, 0.375, 0.2249], ["Si", 0.875, 0.125, 0.2249], ["Si", 0.625, 0.875, 0.2249], ["Si", 0.875, 0.625, 0.2249], ["Si", 0.0, 0.25, 0.1799], ["Si", 0.25, 0.0, 0.1799], ["Si", 0.0, 0.75, 0.1799], ["Si", 0.25, 0.5, 0.1799], ["Si", 0.5, 0.25, 0.1799], ["Si", 0.75, 0.0, 0.1799], ["Si", 0.5, 0.75, 0.1799], ["Si", 0.75, 0.5, 0.1799], ["Si", 0.125, 0.125, 0.135], ["Si", 0.375, 0.375, 0.135], ["Si", 0.125, 0.625, 0.135], ["Si", 0.375, 0.875, 0.135], ["Si", 0.625, 0.125, 0.135], ["Si", 0.875, 0.375, 0.135], ["Si", 0.625, 0.625, 0.135], ["Si", 0.875, 0.875, 0.135], ["Si", 0.9973, 0.9912, 0.0867], ["Si", 0.2502, 0.2523, 0.0908], ["Si", 0.0039, 0.4971, 0.0899], ["Si", 0.2462, 0.7454, 0.0875], ["Si", 0.5041, 0.9992, 0.0869], ["Si", 0.7503, 0.2478, 0.0875], ["Si", 0.5066, 0.4948, 0.0903], ["Si", 0.7521, 0.7483, 0.092], ["Si", 0.1316, 0.3764, 0.0435], ["Si", 0.3809, 0.1389, 0.0452], ["Si", 0.0684, 0.8095, 0.0457], ["Si", 0.3877, 0.6259, 0.0469], ["Si", 0.6364, 0.3819, 0.0413], ["Si", 0.8728, 0.1198, 0.0414], ["Si", 0.639, 0.8713, 0.0435], ["Si", 0.8972, 0.6441, 0.0492], ["Si", 0.0279, 0.2226, 0.0014], ["Si", 0.2556, 0.0462, 0.9919], ["Si", 0.0209, 0.8028, 0.97], ["Si", 0.2813, 0.4906, 0.0014], ["Si", 0.4829, 0.2754, 0.9972], ["Si", 0.7818, 0.9682, 0.9932], ["Si", 0.5333, 0.7262, 0.0001], ["Si", 0.7537, 0.5328, 0.999], ["Sn", 0.9816, 0.0421, 0.6951], ["O", 0.0075, 0.3691, 0.7613], ["Sn", 0.3121, 0.8019, 0.816], ["O", 0.5532, 0.9328, 0.7274], ["O", 0.9051, 0.3646, 0.5916], ["O", 0.6574, 0.5841, 0.7614], ["Sn", 0.4691, 0.6967, 0.555], ["Sn", 0.2696, 0.9235, 0.5826], ["O", 0.9441, 0.6556, 0.7579], ["O", 0.5064, 0.1974, 0.9531], ["O", 0.0653, 0.1132, 0.8782], ["O", 0.8661, 0.4656, 0.6978], ["O", 0.3723, 0.9203, 0.6708], ["O", 0.3091, 0.9192, 0.7548], ["O", 0.2498, 0.2682, 0.9044], ["Hf", 0.0244, 0.7707, 0.6174], ["O", 0.9109, 0.3626, 0.8576], ["O", 0.0965, 0.834, 0.5586], ["Sn", 0.5179, 0.3133, 0.6423], ["O", 0.9895, 0.6661, 0.9502], ["O", 0.2689, 0.0501, 0.9374], ["Hf", 0.0645, 0.2957, 0.8924], ["O", 0.4488, 0.7068, 0.715], ["O", 0.6831, 0.3753, 0.824], ["O", 0.9358, 0.9067, 0.8207], ["O", 0.4324, 0.9765, 0.8903], ["O", 0.2223, 0.6152, 0.6879], ["Hf", 0.0476, 0.5191, 0.7156], ["O", 0.4674, 0.4596, 0.4895], ["Sn", 0.3699, 0.5426, 0.7403], ["O", 0.1699, 0.8543, 0.6425], ["Hf", 0.5261, 0.8125, 0.6602], ["O", 0.6929, 0.0109, 0.9541], ["O", 0.2448, 0.5586, 0.9551], ["O", 0.6257, 0.1367, 0.46], ["Hf", 0.274, 0.5401, 0.6245], ["O", 0.1205, 0.1341, 0.4643], ["O", 0.2202, 0.4342, 0.7418], ["Hf", 0.6144, 0.152, 0.5319], ["O", 0.7363, 0.2758, 0.51], ["O", 0.2545, 0.6844, 0.7683], ["O", 0.3818, 0.2023, 0.7637], ["Hf", 0.8968, 0.7148, 0.8188], ["Sn", 0.684, 0.4654, 0.7116], ["O", 0.5012, 0.4549, 0.6976], ["O", 0.4934, 0.7251, 0.8106], ["O", 0.8307, 0.9733, 0.7308], ["O", 0.5224, 0.1705, 0.6866], ["O", 0.4655, 0.1932, 0.8526], ["O", 0.3831, 0.5183, 0.571], ["O", 0.0017, 0.2786, 0.9524], ["O", 0.4623, 0.4493, 0.7919], ["O", 0.7285, 0.0375, 0.5604], ["Hf", 0.1954, 0.2412, 0.6319], ["O", 0.2508, 0.1654, 0.6944], ["O", 0.9, 0.3927, 0.4663], ["O", 0.6807, 0.9886, 0.8594], ["O", 0.3817, 0.3854, 0.9823], ["Sn", 0.3002, 0.4479, 0.5174], ["O", 0.1892, 0.2062, 0.8181], ["O", 0.1087, 0.4509, 0.5013], ["Hf", 0.7671, 0.9961, 0.8058], ["O", 0.2917, 0.9026, 0.9973], ["Sn", 0.3393, 0.4377, 0.9009], ["Sn", 0.8519, 0.3197, 0.7945], ["O", 0.896, 0.8881, 0.9711], ["O", 0.6126, 0.7904, 0.6018], ["O", 0.1079, 0.604, 0.5986], ["Hf", 0.1906, 0.2545, 0.7554], ["O", 0.6922, 0.373, 0.652], ["O", 0.34, 0.3676, 0.6443], ["O", 0.1355, 0.8292, 0.9348], ["O", 0.7515, 0.8124, 0.7825], ["O", 0.9046, 0.9023, 0.6509], ["O", 0.0657, 0.113, 0.7502], ["O", 0.8255, 0.162, 0.6802], ["O", 0.6959, 0.7448, 0.6942], ["O", 0.7864, 0.7855, 0.4911], ["O", 0.8839, 0.1428, 0.808], ["O", 0.7114, 0.3095, 0.746], ["O", 0.2918, 0.7335, 0.8787], ["Hf", 0.7526, 0.9073, 0.6022], ["O", 0.1369, 0.4679, 0.8846], ["Hf", 0.5972, 0.09, 0.9069], ["O", 0.6353, 0.1105, 0.7759], ["O", 0.7712, 0.6059, 0.8446], ["Hf", 0.2357, 0.8068, 0.7046], ["Hf", 0.5336, 0.2616, 0.7974], ["O", 0.117, 0.0996, 0.9996], ["Hf", 0.0583, 0.0481, 0.8182], ["O", 0.2958, 0.2808, 0.4925], ["Hf", 0.8949, 0.3214, 0.6535], ["Hf", 0.2998, 0.1119, 0.8737], ["Hf", 0.3906, 0.0564, 0.7183], ["Hf", 0.8765, 0.7849, 0.7134], ["O", 0.238, 0.1038, 0.5969], ["O", 0.934, 0.5818, 0.5167], ["O", 0.6494, 0.9713, 0.6533], ["O", 0.184, 0.3832, 0.5807], ["Sn", 0.593, 0.7629, 0.7541], ["O", 0.2279, 0.8404, 0.4453], ["O", 0.4714, 0.7712, 0.9544], ["O", 0.074, 0.4007, 0.6647], ["O", 0.6191, 0.6288, 0.4605], ["O", 0.4874, 0.0198, 0.5072], ["O", 0.7982, 0.4653, 0.9543], ["O", 0.643, 0.6295, 0.9871], ["Hf", 0.1253, 0.644, 0.9054], ["Hf", 0.9602, 0.7799, 0.5144], ["O", 0.9758, 0.6702, 0.6738], ["O", 0.7067, 0.2341, 0.8999], ["Hf", 0.33, 0.8631, 0.931], ["O", 0.9799, 0.9431, 0.4866], ["O", 0.5906, 0.4954, 0.8896], ["Hf", 0.7495, 0.4027, 0.8951], ["O", 0.2881, 0.6425, 0.5042], ["O", 0.0293, 0.1713, 0.6497], ["O", 0.0783, 0.671, 0.4652], ["O", 0.0469, 0.6899, 0.8498], ["O", 0.0599, 0.8752, 0.7194], ["Hf", 0.0238, 0.4704, 0.5622], ["O", 0.2234, 0.9594, 0.8362], ["Hf", 0.6792, 0.0817, 0.707], ["O", 0.8735, 0.7803, 0.576], ["O", 0.3996, 0.6888, 0.6269], ["O", 0.534, 0.2379, 0.5836], ["Hf", 0.5967, 0.5546, 0.8293]]}, "structure_after_r2scan": {"lattice_angstrom": [[10.88, 0.0, 0.0], [0.0, 10.88, 0.0], [0.0, 0.0, 30.23]], "sites_fractional": [["Si", 0.0213, 0.0268, 0.4476], ["Si", 0.225, 0.2281, 0.4501], ["Si", 0.9978, 0.5111, 0.4681], ["Si", 0.2319, 0.6928, 0.4565], ["Si", 0.5173, 0.0304, 0.4552], ["Si", 0.7867, 0.2915, 0.4594], ["Si", 0.5271, 0.5184, 0.4447], ["Si", 0.7277, 0.7281, 0.4482], ["Si", 0.1204, 0.3794, 0.4049], ["Si", 0.3742, 0.1269, 0.405], ["Si", 0.1328, 0.8926, 0.4042], ["Si", 0.3702, 0.615, 0.403], ["Si", 0.6414, 0.3741, 0.4071], ["Si", 0.869, 0.1362, 0.4105], ["Si", 0.6183, 0.8788, 0.4067], ["Si", 0.8819, 0.6204, 0.4049], ["Si", 0.9964, 0.25, 0.3616], ["Si", 0.2567, 0.0052, 0.3579], ["Si", 0.0055, 0.7533, 0.3621], ["Si", 0.2469, 0.4942, 0.3585], ["Si", 0.5051, 0.2538, 0.3622], ["Si", 0.7501, 0.0038, 0.3629], ["Si", 0.4958, 0.7516, 0.3612], ["Si", 0.7545, 0.5009, 0.3599], ["Si", 0.125, 0.125, 0.3149], ["Si", 0.375, 0.375, 0.3149], ["Si", 0.125, 0.625, 0.3149], ["Si", 0.375, 0.875, 0.3149], ["Si", 0.625, 0.125, 0.3149], ["Si", 0.875, 0.375, 0.3149], ["Si", 0.625, 0.625, 0.3149], ["Si", 0.875, 0.875, 0.3149], ["Si", 0.0, 0.0, 0.2699], ["Si", 0.25, 0.25, 0.2699], ["Si", 0.0, 0.5, 0.2699], ["Si", 0.25, 0.75, 0.2699], ["Si", 0.5, 0.0, 0.2699], ["Si", 0.75, 0.25, 0.2699], ["Si", 0.5, 0.5, 0.2699], ["Si", 0.75, 0.75, 0.2699], ["Si", 0.125, 0.375, 0.2249], ["Si", 0.375, 0.125, 0.2249], ["Si", 0.125, 0.875, 0.2249], ["Si", 0.375, 0.625, 0.2249], ["Si", 0.625, 0.375, 0.2249], ["Si", 0.875, 0.125, 0.2249], ["Si", 0.625, 0.875, 0.2249], ["Si", 0.875, 0.625, 0.2249], ["Si", 0.0, 0.25, 0.1799], ["Si", 0.25, 0.0, 0.1799], ["Si", 0.0, 0.75, 0.1799], ["Si", 0.25, 0.5, 0.1799], ["Si", 0.5, 0.25, 0.1799], ["Si", 0.75, 0.0, 0.1799], ["Si", 0.5, 0.75, 0.1799], ["Si", 0.75, 0.5, 0.1799], ["Si", 0.125, 0.125, 0.135], ["Si", 0.375, 0.375, 0.135], ["Si", 0.125, 0.625, 0.135], ["Si", 0.375, 0.875, 0.135], ["Si", 0.625, 0.125, 0.135], ["Si", 0.875, 0.375, 0.135], ["Si", 0.625, 0.625, 0.135], ["Si", 0.875, 0.875, 0.135], ["Si", 0.995, 0.9935, 0.0876], ["Si", 0.2492, 0.2547, 0.091], ["Si", 0.0013, 0.4992, 0.0908], ["Si", 0.2432, 0.749, 0.0877], ["Si", 0.5025, 0.0028, 0.0872], ["Si", 0.7466, 0.2519, 0.0881], ["Si", 0.5038, 0.4979, 0.0904], ["Si", 0.7494, 0.7508, 0.0925], ["Si", 0.1301, 0.3819, 0.0444], ["Si", 0.3827, 0.1461, 0.0451], ["Si", 0.0623, 0.8124, 0.0469], ["Si", 0.3868, 0.6326, 0.0474], ["Si", 0.6352, 0.3883, 0.0411], ["Si", 0.87, 0.1251, 0.0433], ["Si", 0.6369, 0.8758, 0.0441], ["Si", 0.8963, 0.6477, 0.0503], ["Si", 0.0275, 0.2251, 0.0052], ["Si", 0.2561, 0.0535, 0.9926], ["Si", 0.0161, 0.8167, 0.9716], ["Si", 0.2775, 0.4996, 0.0032], ["Si", 0.4785, 0.2863, 0.9974], ["Si", 0.7779, 0.9776, 0.9959], ["Si", 0.5323, 0.7317, 0.0008], ["Si", 0.7534, 0.5414, 0.0015], ["Sn", 0.9804, 0.0326, 0.6954], ["O", 0.994, 0.3788, 0.7676], ["Sn", 0.3036, 0.7961, 0.8174], ["O", 0.554, 0.9202, 0.728], ["O", 0.8973, 0.3637, 0.5956], ["O", 0.6552, 0.5785, 0.7647], ["Sn", 0.4712, 0.6768, 0.5573], ["Sn", 0.2719, 0.8986, 0.5807], ["O", 0.9382, 0.656, 0.7603], ["O", 0.4959, 0.2102, 0.9521], ["O", 0.0679, 0.1232, 0.8758], ["O", 0.8605, 0.4636, 0.6991], ["O", 0.376, 0.903, 0.6711], ["O", 0.3087, 0.9097, 0.7553], ["O", 0.2474, 0.2746, 0.9008], ["Hf", 0.0246, 0.7562, 0.6177], ["O", 0.9059, 0.3638, 0.8612], ["O", 0.1013, 0.8186, 0.559], ["Sn", 0.5181, 0.3022, 0.6437], ["O", 0.9797, 0.6816, 0.9507], ["O", 0.2657, 0.0582, 0.9377], ["Hf", 0.0594, 0.3013, 0.8962], ["O", 0.4478, 0.6959, 0.7174], ["O", 0.6757, 0.3719, 0.8283], ["O", 0.9333, 0.9069, 0.8215], ["O", 0.4307, 0.9828, 0.8914], ["O", 0.2263, 0.5996, 0.6899], ["Hf", 0.0414, 0.5089, 0.7205], ["O", 0.4753, 0.4577, 0.4901], ["Sn", 0.3645, 0.5344, 0.7413], ["O", 0.177, 0.8305, 0.6412], ["Hf", 0.5291, 0.7936, 0.661], ["O", 0.6828, 0.02, 0.958], ["O", 0.238, 0.5709, 0.9575], ["O", 0.6203, 0.137, 0.4604], ["Hf", 0.2689, 0.5178, 0.626], ["O", 0.1202, 0.1305, 0.466], ["O", 0.2171, 0.4249, 0.7464], ["Hf", 0.6159, 0.1471, 0.5318], ["O", 0.7429, 0.2657, 0.5104], ["O", 0.2498, 0.6775, 0.7695], ["O", 0.3875, 0.1968, 0.7596], ["Hf", 0.8902, 0.7149, 0.8211], ["Sn", 0.6788, 0.463, 0.7136], ["O", 0.4959, 0.4452, 0.7001], ["O", 0.4851, 0.7221, 0.8128], ["O", 0.8318, 0.9591, 0.731], ["O", 0.5255, 0.154, 0.6848], ["O", 0.4658, 0.195, 0.8511], ["O", 0.3607, 0.5029, 0.5695], ["O", 0.9996, 0.2778, 0.9554], ["O", 0.4579, 0.4463, 0.793], ["O", 0.7242, 0.0275, 0.5613], ["Hf", 0.1946, 0.2145, 0.6303], ["O", 0.2506, 0.1426, 0.6933], ["O", 0.9034, 0.3879, 0.467], ["O", 0.6827, 0.0019, 0.8623], ["O", 0.3751, 0.3948, 0.9814], ["Sn", 0.3032, 0.4507, 0.5103], ["O", 0.2003, 0.1898, 0.8133], ["O", 0.1135, 0.4432, 0.5028], ["Hf", 0.7638, 0.9967, 0.8083], ["O", 0.2927, 0.9096, 0.9976], ["Sn", 0.3327, 0.4465, 0.9031], ["Sn", 0.8438, 0.3227, 0.7991], ["O", 0.8928, 0.9044, 0.9709], ["O", 0.6148, 0.7743, 0.6024], ["O", 0.1016, 0.5855, 0.6011], ["Hf", 0.1995, 0.242, 0.7522], ["O", 0.6884, 0.3654, 0.6552], ["O", 0.3386, 0.3472, 0.6451], ["O", 0.1318, 0.8384, 0.936], ["O", 0.739, 0.8123, 0.7887], ["O", 0.9056, 0.8905, 0.6504], ["O", 0.0598, 0.1126, 0.749], ["O", 0.8266, 0.1566, 0.6847], ["O", 0.6954, 0.7287, 0.6965], ["O", 0.7874, 0.7822, 0.4926], ["O", 0.8807, 0.1445, 0.8085], ["O", 0.7048, 0.3121, 0.7505], ["O", 0.2862, 0.7349, 0.8801], ["Hf", 0.7524, 0.8942, 0.601], ["O", 0.1271, 0.4734, 0.8903], ["Hf", 0.5942, 0.0999, 0.91], ["O", 0.6334, 0.1021, 0.7743], ["O", 0.7663, 0.6008, 0.8468], ["Hf", 0.2375, 0.7938, 0.7048], ["Hf", 0.5341, 0.2597, 0.796], ["O", 0.1168, 0.1027, 0.0014], ["Hf", 0.0564, 0.0496, 0.8177], ["O", 0.2988, 0.2762, 0.4935], ["Hf", 0.893, 0.3155, 0.6568], ["Hf", 0.2985, 0.1148, 0.8731], ["Hf", 0.3937, 0.0411, 0.7181], ["Hf", 0.877, 0.7744, 0.7129], ["O", 0.2388, 0.0766, 0.596], ["O", 0.9386, 0.5745, 0.5174], ["O", 0.653, 0.9534, 0.6539], ["O", 0.1646, 0.3592, 0.5879], ["Sn", 0.5897, 0.7549, 0.7572], ["O", 0.2247, 0.8391, 0.4455], ["O", 0.469, 0.7758, 0.9549], ["O", 0.0685, 0.38, 0.674], ["O", 0.6213, 0.6282, 0.4609], ["O", 0.4878, 0.0143, 0.508], ["O", 0.801, 0.474, 0.9566], ["O", 0.6426, 0.6358, 0.9871], ["Hf", 0.1174, 0.6519, 0.9086], ["Hf", 0.9627, 0.7722, 0.5134], ["O", 0.9806, 0.661, 0.6757], ["O", 0.7068, 0.2415, 0.9058], ["Hf", 0.3278, 0.8689, 0.9321], ["O", 0.9842, 0.9375, 0.4882], ["O", 0.5838, 0.4963, 0.8928], ["Hf", 0.7467, 0.4102, 0.899], ["O", 0.2924, 0.6417, 0.5023], ["O", 0.0257, 0.1547, 0.6478], ["O", 0.0825, 0.6615, 0.4649], ["O", 0.0414, 0.688, 0.8508], ["O", 0.064, 0.8699, 0.7181], ["Hf", 0.021, 0.4552, 0.5631], ["O", 0.2188, 0.9541, 0.8369], ["Hf", 0.6801, 0.0655, 0.7067], ["O", 0.8772, 0.7715, 0.5757], ["O", 0.4074, 0.6609, 0.6286], ["O", 0.538, 0.2327, 0.5845], ["Hf", 0.5888, 0.5522, 0.8326]]}, "definitions": "The barrier for holes is the channel's valence edge less the insulator's, and that for electrons is the insulator's conduction edge less the channel's. By our own rule, the glass's valence edge passes over one filled level for every 20 anions, which in oxides usually puts it 0.2 to 0.7 eV under the highest, and with nitrogen can put it further. Its conduction edge passes over up to as many empty levels that are spread over fewer than ten atoms.", "run_times": ["r²SCAN and HSE06 on the channel's crystal in our DFT code (8 atoms): 26 s on 16 vCPUs (Intel Xeon).", "melt, quench and vibrations of the glass with PET-MAD, 6 runs (102 atoms): 1,607 to 2,035 s each on 4 vCPUs (AMD EPYC).", "r²SCAN relaxation of the glass in our DFT code, 6 runs (102 atoms): 215 to 489 s each on 16 vCPUs (AMD EPYC, Intel Xeon).", "levels of the glass in our DFT code, once with HSE06 and twice with dielectric-dependent PBE0, 6 runs (102 atoms): 404 to 1,233 s each on 16 vCPUs (AMD EPYC, Intel Xeon).", "melt and quench of the insulator on the channel with PET-MAD, 10 runs (215 atoms): 944 to 1,228 s each on 16 vCPUs (AMD EPYC).", "r²SCAN relaxation of the stack in our DFT code, 10 runs (215 atoms): 162 to 614 s each on 16 vCPUs (AMD EPYC, Intel Xeon)."]}